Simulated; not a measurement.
{"material": "amorphous Sb₄₀As₂₆Se₃₄", "nominal_atomic_percent": {"As": 26.0, "Sb": 40.0, "Se": 34.0}, "how_its_cells_were_made": "A learned potential (a NEP) cooled 6 melts of about 100 atoms (starting temperature 1200 K) at 0.7 K/ps, under 0.3 GPa, and another, PET-MAD, annealed them. VASP, in r²SCAN+rVV10 without spin, then relaxed each glass's atoms and volume at 0 K. The melts were cooled under a load, which was chosen to bring six trial glasses near their measured densities. So fast a quench leaves more disorder than a real glass has, and the composition may really crystallise or unmix.", "cell": "Number 2 of 6. One cell's values scatter about the glass's.", "atoms_in_the_cell": {"As": 26, "Sb": 40, "Se": 34}, "structure": {"method": "A learned potential's quench, last relaxed in r²SCAN+rVV10 by our DFT code.", "cubic_cell_side_angstrom": 14.265, "positions_angstrom": {"As": [[4.43, 12.79, 9.71], [10.21, 5.72, 2.0], [2.87, 1.8, 9.34], [0.37, 9.65, 11.59], [12.51, 12.32, 8.36], [8.31, 6.95, 4.85], [11.0, 5.2, 9.52], [3.68, 7.88, 7.79], [4.91, 5.76, 5.45], [11.71, 5.86, 5.59], [3.14, 0.07, 11.13], [1.68, 13.09, 6.62], [1.07, 0.76, 2.68], [2.07, 11.26, 12.3], [3.96, 10.63, 10.79], [11.91, 4.27, 7.49], [1.02, 13.12, 11.06], [0.09, 4.25, 7.71], [0.09, 0.68, 6.84], [2.64, 6.14, 6.36], [10.13, 7.55, 6.41], [13.95, 4.09, 2.06], [10.08, 12.2, 12.0], [12.39, 13.64, 6.28], [1.79, 12.76, 3.39], [8.93, 7.77, 2.59]], "Sb": [[12.08, 10.05, 6.78], [11.59, 14.12, 10.88], [12.28, 0.34, 2.58], [6.28, 10.12, 5.61], [4.16, 9.88, 0.65], [3.13, 2.61, 3.01], [6.21, 12.67, 2.47], [1.75, 7.51, 10.14], [9.65, 4.61, 4.37], [8.05, 4.55, 0.15], [8.35, 0.58, 13.44], [0.84, 11.71, 8.78], [7.1, 2.54, 3.97], [8.81, 6.33, 8.45], [11.93, 2.67, 0.77], [3.5, 12.65, 1.28], [1.04, 4.22, 14.04], [12.07, 7.56, 10.24], [5.86, 3.46, 6.57], [13.75, 11.49, 2.75], [0.45, 7.99, 13.67], [1.43, 7.42, 4.18], [1.57, 0.35, 0.04], [6.94, 13.57, 10.41], [7.84, 3.27, 10.5], [5.22, 6.72, 2.87], [4.23, 5.03, 11.69], [8.34, 12.27, 8.24], [3.51, 10.17, 6.37], [0.19, 1.98, 9.2], [3.79, 0.29, 7.3], [0.34, 2.91, 5.32], [10.05, 10.57, 9.9], [12.76, 6.51, 2.29], [11.95, 10.92, 13.46], [8.88, 7.79, 13.02], [10.65, 1.44, 6.68], [5.86, 10.78, 12.73], [9.45, 13.41, 3.04], [10.91, 9.59, 2.89]], "Se": [[13.8, 2.25, 13.19], [5.95, 7.29, 6.93], [9.76, 0.55, 9.2], [5.88, 4.28, 2.16], [3.58, 7.55, 12.02], [9.88, 11.2, 4.67], [6.27, 5.28, 10.06], [8.68, 1.63, 1.53], [11.91, 2.39, 4.34], [3.12, 2.57, 0.12], [9.63, 5.41, 12.35], [13.18, 12.98, 0.28], [5.06, 0.97, 3.35], [2.6, 4.87, 9.75], [8.27, 8.72, 10.61], [2.76, 6.07, 2.32], [13.39, 8.09, 8.06], [3.29, 9.2, 3.98], [5.79, 12.63, 5.07], [6.59, 10.28, 8.19], [6.36, 10.06, 2.08], [14.0, 6.16, 11.32], [14.19, 10.09, 5.29], [8.65, 0.3, 5.31], [5.54, 13.23, 13.47], [9.94, 10.97, 0.9], [6.69, 2.62, 12.83], [0.85, 9.56, 1.58], [6.62, 6.74, 13.9], [10.58, 1.74, 12.53], [3.01, 2.5, 5.84], [12.2, 7.63, 14.23], [6.25, 1.53, 9.24], [8.4, 3.99, 7.24]]}}, "density": {"method": "The volume that VASP's r²SCAN+rVV10 gave after the learned potential's quench.", "known_error": "It was about 4% under the measured density in 32 chalcogenide glasses and films.", "g_per_cm3": 5.44}, "thermal_conductivity": {"method": "Calculated by the harmonic theory of Allen and Feldman, in r²SCAN+rVV10 without spin, by our plane-wave PAW DFT code. That relaxed the cell's atoms again at its volume, to 0.003 eV/Å, and found its force constants by perturbation theory, at 300 eV and Γ. They were interpolated to 4×4×4 wavevectors, with the long-ranged forces of the Born charges. A mode's diffusivity sums its couplings to the others by the heat flux, and we gave that sum's delta function a Gaussian's standard deviation of 0.35 meV, which is four spacings of the lower half of the modes. The modes have Bose–Einstein statistics, and the structure is frozen at every temperature. Anharmonicity, the long free paths of sound waves, any electrons' heat and a film's interfaces are left out.", "known_error": "It usually reads low, and it failed its check on changes. For about 35 chalcogenide glasses and films at room temperature, it gave a median of about 0.75 of the measured value, and 0.6 to 1.15 for eight in ten. Most bulk selenides read about 0.7, as did Ge₂Sb₂Te₅, the best-measured film, while one laboratory's films and two Te-rich glasses mostly read high. It followed the changes among bulk Ge–Ga–Se glasses, but among like tellurides it did worse than assuming none. Other temperatures are unchecked, and many such glasses soften or crystallise below 600 K.", "at_300_k_w_per_m_k": 0.176, "along_x_y_and_z_at_300_k_w_per_m_k": [0.183, 0.167, 0.179], "by_temperature_w_per_m_k": {"100 K": 0.16, "150 K": 0.169, "200 K": 0.173, "250 K": 0.175, "300 K": 0.176, "400 K": 0.177, "500 K": 0.178, "600 K": 0.178}}, "dielectric_response": {"method": "Perturbation theory in r²SCAN+rVV10 by our DFT code, on one shifted k-point, with the ions' part from the harmonic modes at Γ. One soft mode can dominate that part in a cell.", "known_error": "These weren't checked against measurements, and defect levels in a quenched cell's gap can inflate them. In 99 chalcogenide cells the electronic constant was a median 6% above that of a method in VASP, and the static one 9%. In this cell, the program warned that the k-points may be too few for this response.", "electronic_dielectric_constant": 18.2, "static_dielectric_constant": 38.4, "mean_born_charges_e": {"As": -0.52, "Sb": 2.58, "Se": -2.64}}, "run_times": ["r²SCAN+rVV10 relaxation, perturbation theory with a field and Allen–Feldman sums in our DFT code (100 atoms): 1,107 s on 16 vCPUs (AMD EPYC)."]}